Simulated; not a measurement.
{"formula": "MgTiTa", "space_group": "P4/nmm", "property": "electric field gradients and quadrupole couplings", "method": {"name": "r²SCAN", "program": "dft", "known_error": "In our tests on 74 crystals, 83 quadrupole couplings of various elements lay typically 10% from the measured ones, and within 25% four times in five, though small ones can be far off."}, "notes": ["The gradients are for atoms at rest. Vzz is the tensor's principal value of largest size. A coupling is the size of eQVzz/h, for the isotope's tabulated quadrupole moment Q (Stone, IAEA, INDC(NDS)-0833, 2021).", "Spin–orbit coupling is left out, which can move the gradients at and beside Ta. In our tests it moved some heavy elements' by next to nothing, and Bi's in Bi₂Se₃ by over half."], "caution": "Some of these results are doubtful; see the notes after them.", "values": {"sites": {"Mg": {"Vzz_1e21_V_per_m2": -0.31, "asymmetry": 0.0, "isotope": "25Mg", "quadrupole_coupling_size_MHz": 1.49, "highest_NQR_line_MHz": 0.446}, "Ti": {"Vzz_1e21_V_per_m2": 1.24, "asymmetry": 0.0, "Vzz_axis": "along c", "isotope": "49Ti", "quadrupole_coupling_size_MHz": 7.38, "highest_NQR_line_MHz": 1.58}, "Ta": {"Vzz_1e21_V_per_m2": 12.3, "asymmetry": 0.0, "isotope": "181Ta", "quadrupole_coupling_size_MHz": 940, "highest_NQR_line_MHz": 201}}}, "structure": {"origin_choice": 2, "cell": {"a": 3.285, "c": 10.681}, "sites": [["Mg", "2c", 0.25, 0.25, 0.0932], ["Ti", "2c", 0.25, 0.25, 0.7202], ["Ta", "2c", 0.25, 0.25, 0.4242]], "relaxed_in": "r²SCAN", "starting_structure": "a calculated one from the Alexandria database"}, "ground_state": {"method": "r²SCAN", "program": "dft", "energy_above_hull_meV_per_atom": 69, "magnetic_order": "none"}, "notes_on_the_results": {"notes": ["At Mg and Ta, a coarser mesh of k-points may change the gradient by up to a quarter, or by 0.04 × 10²¹ V/m² where it is small."]}, "run_times": {"this_property": ["r²SCAN single point with electric field gradients (6 atoms, 3,380 k-points): 9 s on 16 vCPUs (AMD EPYC).", "r²SCAN single point with electric field gradients (6 atoms, 1,568 k-points): 14 s on 4 vCPUs (AMD EPYC).", "Together these used 3.3 vCPU-minutes."]}}